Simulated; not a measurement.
{"formula": "Ti3SnC", "space_group": "Cmcm", "property": "relaxed structure and formation energy", "method": {"name": "r²SCAN", "program": "dft", "known_error": "On alloys and other crystals with few anions or none in our tests, it missed measured formation enthalpies by 0.05 eV per atom and volumes by 1.5% on average. Its competing phases and elements may have used one too. Put on one zero, their energies agreed within 0.13 meV per atom in nine of ten, but about one magnetic run in fifty ended in another state."}, "notes": ["A learned potential took the relaxation's first steps, and DFT finished it. No distortion of lower symmetry was looked for, except any that an order of spins or orbitals brings, so the crystal may be unstable against one.", "The values with spin–orbit coupling rest on a further run, with no atom moved. All the others leave it out.", "The hull is built from a list of measured and predicted phases of these elements, in the same method. Most of those were relaxed by a learned potential and then loosely by DFT, which in a few left the potential's cell as it was.", "In our tests the cohesive energies of 22 transition metals missed by 0.4 eV per atom on average, and a compound carries its elements' errors in proportion.", "The states at the Fermi level are averaged over about 0.1 eV.", "A label such as Ti1 counts that element's sites, in the structure's order.", "Our list of phases has no other structure of this formula, so none was compared.", "r²SCAN puts grey tin, the reference for Sn, about 0.1 eV per atom too far below white tin, the metal (against the real difference in Mehl et al., arXiv:2010.07168). So a metal's formation energy can be about 0.1 eV too high for each Sn atom, as our fit to measured intermetallics also finds, with a wide scatter. That changes its energy above the hull only where elemental Sn is a competing phase."], "values": {"formation_energy_eV_per_atom": -0.709, "energy_above_hull_meV_per_atom": 0, "cohesive_energy_eV_per_atom": 5.69, "band_gap_eV": 0.0, "states_at_fermi_level_per_eV_per_atom": 0.54, "unenhanced_sommerfeld_coefficient_mJ_per_K2_per_mol_of_atoms": 1.27, "density_g_per_cm3": 5.91, "volume_Å3_per_atom": 15.42, "magnetic_order": "none", "formation_energy_with_spin_orbit_eV_per_atom": -0.709, "band_gap_with_spin_orbit_eV": 0.0, "states_at_fermi_level_with_spin_orbit_per_eV_per_atom": 0.54, "dimensions_of_bonding": 3, "is_polar": false, "nearest_neighbours_Å": {"Ti–C": 2.11, "Ti–Sn": 2.86}, "neighbours": {"Ti1": "2 C at 2.16 Å (162° apart), 3 Sn (2 at 2.92 and 1 at 3.26 Å) and 10 Ti (4 at 2.93, 4 at 3.09 and 2 at 3.18 Å)", "Ti2": "2 C at 2.11 Å (98° apart), 9 Ti at 2.77 to 3.47 Å and 3 Sn at 2.86 Å", "Sn": "9 Ti (6 at 2.86, 2 at 2.92 and 1 at 3.26 Å) and 2 Sn at 3.18 Å", "C": "6 Ti (4 at 2.11 and 2 at 2.16 Å) [CTi₆ octahedron, angles 82 to 98°]"}, "lowest_mixture_of_other_formulas": [{"formula": "Ti6Sn2C", "space_group": "P-3m1", "share_of_atoms": 0.514, "formation_energy_eV_per_atom": -0.54, "structure_is_by_analogy": true}, {"formula": "Ti2SnC", "space_group": "P6_3/mmc", "share_of_atoms": 0.343, "formation_energy_eV_per_atom": -0.8, "structure_is_from": "the Materials Project"}, {"formula": "Ti3C2", "space_group": "Fddd", "share_of_atoms": 0.143, "formation_energy_eV_per_atom": -0.903, "structure_is_from": "Alexandria"}], "energy_above_that_mixture_meV_per_atom": -28}, "structure": {"cell": {"a": 3.175, "b": 11.408, "c": 8.516}, "sites": [["Ti", "4c", 0, 0.0304, 0.25], ["Ti", "8f", 0, 0.3823, 0.0391], ["Sn", "4c", 0, 0.7448, 0.25], ["C", "4a", 0, 0, 0]], "relaxed_in": "r²SCAN", "before_relaxation": {"source": "a calculated one from the Alexandria database", "space_group": "Cmcm", "cell": {"a": 3.175, "b": 11.516, "c": 8.546}, "sites": [["Ti", "4c", 0, 0.03, 0.25], ["Ti", "8f", 0, 0.3828, 0.0387], ["Sn", "4c", 0, 0.7446, 0.25], ["C", "4a", 0, 0, 0]]}}, "notes_on_the_results": {"notes": ["The formation energy is relative to ω-Ti (lower in r²SCAN than its usual form), grey Sn and graphite.", "The relaxed crystal is itself among the listed phases, one from Alexandria.", "No lower state came from starting with parallel or opposed spins."]}, "run_times": {"relaxation_and_ground_state": ["The learned potential PET-MAD, first guess at the structure, which DFT may not use (10 atoms): 11 s on 4 vCPUs (Intel Xeon).", "r²SCAN single point, 9 runs (10 atoms): from 9 s (81 k-points, spin-polarised) to 42 s (192 k-points, spin-polarised, light settings) on 4 vCPUs, summing to 3.7 min.", "r²SCAN single point, 3 runs (spin-polarised, light settings): from 7 s (10 atoms, 192 k-points) to 32 s (20 atoms, 96 k-points) on 16 vCPUs (AMD EPYC), summing to 53 s.", "r²SCAN relaxation (10 atoms, 288 k-points, 5 steps): 24 s on 4 vCPUs (Intel Xeon 6975P-C).", "r²SCAN single point with band energies (10 atoms, 288 k-points, bands at 286 k-points): 27 s on 4 vCPUs (Intel Xeon 6975P-C).", "r²SCAN single point with density of states (10 atoms, 108 k-points, 864-point k-mesh for the density of states): 9 s on 16 vCPUs (Intel Xeon).", "r²SCAN+SOC single point with density of states (10 atoms, 108 k-points, 864-point k-mesh for the density of states): 24 s on 16 vCPUs (AMD EPYC).", "Together these used 42 vCPU-minutes."]}}